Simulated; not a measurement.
{"property": "adsorption energy", "adsorbate": "HfCp(NMe2)3", "adsorbate_name": "(cyclopentadienyl)tris(dimethylamido)hafnium", "adsorbate_formula": "C11H23HfN3", "surface": "bare α-MoO₃(010)", "series": ["Adsorption of compounds of Hf on bare α-MoO₃(010), changing the ligands", "Adsorption of HfCp(NMe2)3 on bare oxides, changing the oxide"], "definition": "The energy of the slab with one adsorbate, less those of the relaxed clean slab and the free adsorbate, so that a negative one means binding. It has no zero-point, thermal or spin–orbit term.", "method": "Plane-wave PAW DFT, with a dipole correction and Gaussian smearing of 0.01 eV, extrapolated to none. r²SCAN+rVV10 relaxed the slabs at a cutoff of 570 eV with a shifted 2×2 mesh. rev-vdW-DF2, RPBE-D3 and HSE06-D3 are self-consistent single points on those structures, at 510 eV. D3 is the dftd3 library's, with zero damping for RPBE and Becke–Johnson damping for HSE06. The free adsorbate is in a box, at Γ, relaxed from a conformer that the learned potential OrbMol chose. The DFT code's cutoffs are the middle of a smooth edge, and its single points have its search for lower electronic states. Its runs with the adsorbate are spin-polarised, with a free moment. This state may have a partly filled band, so it and the clean slab also had single points with a shifted 4×4 mesh. Those move its energy in r²SCAN+rVV10 only by 0.01 eV (1% of the first value), and the first mesh's values are kept.", "slab": "The slab was cut from the bulk crystal, with one double layer of octahedra, of which the lower Mo and two in three of their O are held. Its cell has 54 O and 18 Mo, and one adsorbate on one side, which is 0.77 per nm².", "search": "The learned potential PET-MAD with D3 and another learned potential proposed poses from 240 starts and 48 further moves. DFT took a few steps in 14 trials, and went on to relax 4. The search was for the whole molecule, and didn't look for its reactions, whose products may lie much lower. A further search with PET-MAD, from 80 more starts, let the molecule's ligands slip on its metal, and DFT's trials include its best whole poses. Starts were put in contact, so a barrier may lie between the gas and a structure here.", "known_errors": "Against 25 measured energies of small molecules on bare MgO, TiO₂ and ZnO, r²SCAN+rVV10 passed our check. It missed them by 0.12 eV on average (20% of their mean), always binding too strongly, and changes between like cases by 0.08 eV (23%). The other methods' errors in the energies were 9% in rev-vdW-DF2, 17% in RPBE-D3, 24% in HSE06-D3 and 19% in ωB97M-V. None of those adsorbates had Hf, so this case counts as unchecked. In 76 adsorptions of molecules on silicon and, less often, its oxide and nitride, mostly weak ones, the mean differences from our values corrected to CCSD(T) were 8% (0.05 eV) for r²SCAN+rVV10, 10% for rev-vdW-DF2, 12% for ωB97M-V, 15% for RPBE-D3 and 17% for HSE06-D3. In 70 random cases, two searches that were at least as thorough as this one differed by over 0.05 eV in five (by up to 1.2 eV, or about 50%), and in a sixth only one of them found a minimum with the molecule whole. So a lower structure is missed in a few per cent or more. In 25 cases, 1.3 to 2 times the area moved the energy by 0.02 eV on average (1%), and 0.19 at most. In 27 cases on nine crystalline faces, a slab half as thick again moved it by 0.01 eV on average (1%) and 0.08 at most, but on rutile TiO₂(110) the thickness moved it by up to 0.3 eV (12%).", "notes": ["The face's indices are those of the setting Pbnm. The slab is one sheet, which is too thin for a step that removes Mo."], "doubts": ["Some of these results are doubtful; see the notes after them."], "adsorption_energy_eV": {"r²SCAN+rVV10": -1.43, "rev-vdW-DF2": -1.17, "RPBE-D3": -1.07, "HSE06-D3": -1.0}, "agreement": "The 4 functionals agree on the sign. They span 0.43 eV, or 30% of r²SCAN+rVV10's value.", "log10_of_the_desorption_rate_per_s": {"about": "Only an estimate, which takes the binding energy for the barrier. Its prefactor of 1e16 per second is assumed, and could be off by two or three powers of ten. Each 0.1 eV of error in the energy is about another, and r²SCAN+rVV10 mostly binds too strongly, so the true rate is probably higher, and may lie outside the range. A reaction may come first.", "150 °C": {"r²SCAN+rVV10": -1, "range_over_the_functionals": [-1, 4]}, "300 °C": {"r²SCAN+rVV10": 3, "range_over_the_functionals": [3, 7]}}, "in_r²SCAN+rVV10": {"geometry": {"about": "A bond here is a distance within 0.4 Å of the sum of two covalent radii, or 0.3 Å with H.", "binding": "Its Hf is bonded to 1 O of the surface.", "bonds_to_the_surface": {"adsorbate Hf (which had bonds to 5 C and 3 N) to surface O (which had bonds to 1 Mo)": {"ang": [2.29], "bond_index_ICOBI": [0.36]}}, "height_of_its_lowest_C_over_the_outermost_O_ang": 1.23, "its_most_changed_bonds_free_and_adsorbed_ang": {"Hf–N": [[2.042, 2.166], [2.047, 2.138], [2.036, 2.028]], "Hf–C": [[2.535, 2.489], [2.537, 2.491], [2.559, 2.516], [2.554, 2.513]]}, "largest_move_in_the_slab_but_for_H_ang": {"O": 0.25}, "shortest_distance_to_its_periodic_images_ang": 3.52}, "parts_of_the_energy_eV": {"straining_the_slab": 0.55, "straining_the_adsorbate": 1.81, "between_its_periodic_images_without_the_slab": -0.02, "joining_the_two_in_those_shapes": -3.77}, "rVV10's_term_within_the_whole_eV": -0.77, "bader_charges_e": {"net_on_the_adsorbate's_atoms": 0.97, "at_its_closest_bonds_before_and_after": {"adsorbate Hf (which had bonds to 5 C and 3 N)": [2.35, 2.42], "surface O (which had bonds to 1 Mo)": [-0.7, -0.97]}}, "dipole_of_the_free_adsorbate_debye": 0.21, "shift_of_the_vacuum_level_on_adsorption_eV": -2.21, "moments_muB": {"free_adsorbate": 0.0, "clean_slab": 0.0, "slab_with_the_adsorbate": 0.0, "of_which_on_the_adsorbate_by_hirshfeld": 0.99, "largest_on_an_atom_of_the_slab": {"Mo": -0.19}}, "other_relaxed_structures": [{"binding": "No atom of it is within bonding distance of the surface, and it has no ordinary hydrogen bond.", "energy_from_the_same_zero_eV": -1.23}], "structure": {"about": "In Å, from the slab's nearest atom, with z along the outward normal.", "cell_ang": [[11.036, 0.0, 0.0], [0.0, 11.71, 0.0], [0.0, 0.0, 30.0]], "adsorbate": ["Hf -0.13 0.06 2.28", "C 0.47 2.22 3.43", "C 0.41 2.51 2.05", "C -0.93 2.33 1.62", "C -1.70 1.95 2.74", "C -0.84 1.86 3.86", "H 1.35 2.28 4.05", "H 1.24 2.81 1.43", "H -1.31 2.45 0.62", "H -2.76 1.72 2.72", "H -1.13 1.58 4.86", "C 0.25 -2.38 4.18", "N 0.30 -0.93 4.16", "C 0.94 -0.45 5.36", "H 1.26 -2.81 4.27", "H -0.32 -2.73 5.05", "H -0.21 -2.77 3.27", "H 0.97 0.63 5.40", "H 0.40 -0.82 6.24", "H 1.97 -0.83 5.44", "C 2.04 -1.92 1.43", "N 1.87 -0.64 2.08", "C 3.06 -0.24 2.79", "H 1.11 -2.24 0.94", "H 2.83 -1.86 0.67", "H 2.34 -2.70 2.14", "H 3.91 -0.19 2.11", "H 2.92 0.73 3.26", "H 3.30 -0.97 3.57", "C -2.05 -2.13 1.08", "N -1.74 -1.16 2.10", "C -2.75 -1.21 3.14", "H -3.09 -2.02 0.76", "H -1.41 -1.99 0.21", "H -1.92 -3.16 1.44", "H -2.52 -0.54 3.96", "H -2.84 -2.23 3.55", "H -3.74 -0.95 2.73"], "nearest_atoms_of_the_slab": ["O 0.00 0.00 0.00", "O 3.81 0.13 -0.16", "O -3.74 -4.04 -0.18", "O 0.09 -4.05 -0.20", "O -3.72 0.11 -0.12", "O 0.11 4.19 -0.22", "O 3.75 -3.93 -0.18", "O 0.07 -1.97 -1.91", "O -3.64 -1.99 -1.93", "O 3.71 -1.95 -1.98", "O -3.61 3.90 -0.16", "O 0.06 1.92 -1.87", "Mo 0.05 -3.74 -1.85", "O 3.69 3.92 -0.18", "O -1.75 -0.08 -2.29", "Mo -3.65 -3.79 -1.83", "Mo 3.73 -3.72 -1.84", "O -1.78 -3.95 -2.36", "Mo 0.04 0.18 -1.73", "O -1.76 3.82 -2.37", "Mo 0.06 4.17 -1.89", "Mo 3.73 0.21 -1.83", "Mo -3.64 0.14 -1.79", "O -3.61 1.92 -2.06", "O 1.86 -0.07 -2.30", "Mo -3.62 4.02 -1.82", "O 1.89 -3.96 -2.40"]}}, "orbital_levels_from_the_vacuum_eV": {"about": "A thin slab's edges differ from a thick crystal's, and may be those of either face. An empty level within 1.2 eV of the vacuum is left out.", "r²SCAN+rVV10": {"clean_slab_over_the_whole_zone": {"highest_filled": -8.9, "lowest_empty": -6.58}, "free_adsorbate": {"highest_filled": -4.55}, "clean_slab_on_the_mesh": {"highest_filled": -9.01, "lowest_empty": -6.4}, "with_the_adsorbate_on_the_mesh": {"highest_filled": -4.54, "lowest_empty": -4.26, "shares_of_those_on_the_adsorbate": [0.15, 0.01]}}, "HSE06": {"clean_slab_over_the_whole_zone": {"highest_filled": -9.62, "lowest_empty": -6.35}, "free_adsorbate": {"highest_filled": -5.15}, "clean_slab_on_the_mesh": {"highest_filled": -9.74, "lowest_empty": -6.15}, "with_the_adsorbate_on_the_mesh": {"highest_filled": -4.72, "lowest_empty": -4.09, "shares_of_those_on_the_adsorbate": [0.01, 0.0]}}}, "notes_on_the_results": {"doubts": ["In HSE06, the DFT code gave the warning gap_may_close for the slab with the adsorbate.", "With the adsorbate the slab has little or no gap in r²SCAN+rVV10, so the energy may depend more than usual on the cell, the mesh and the functional."]}, "runs_below": "They are those on the slab with its adsorbate, and any that ran out of memory. The references' had like inputs, and are left out with their warnings. The first steps were stopped after six on purpose, which the DFT code can call a failure.", "run_times": ["run in the DFT code that needed more memory, 6 runs: 83 to 2,767 s each on 8 vCPUs (AMD EPYC, Intel Xeon).", "relaxations with a learned potential, and not DFT (110 atoms): 49 s on one shared H100.", "search for poses with the learned potential PET-MAD-S 1.6.0 and D3, 2 runs (110 atoms): 1,594 to 2,010 s each on 16 vCPUs (AMD EPYC, Intel Xeon).", "r²SCAN+rVV10 first steps from several poses in the DFT code, 4 runs (110 atoms): 918 to 2,204 s each on 8 vCPUs (AMD EPYC, Intel Xeon).", "r²SCAN+rVV10 relaxation, 6 runs (110 atoms): 420 to 1,936 s each on 8 vCPUs (AMD EPYC, Intel Xeon).", "r²SCAN+rVV10 single point, 8 runs (110 atoms): 360 to 868 s each on 16 vCPUs (AMD EPYC, Intel Xeon).", "r²SCAN+rVV10 relaxation, 3 runs (110 atoms): 754 to 1,772 s each on 16 vCPUs (AMD EPYC, Intel Xeon).", "rev-vdW-DF2 and RPBE single points (110 atoms): 390 s on 16 vCPUs (AMD EPYC).", "run in the DFT code that needed more memory: 1,294 s on 16 vCPUs (AMD EPYC).", "HSE06 single point (110 atoms): 1,902 s on 32 vCPUs (Intel Xeon).", "r²SCAN+rVV10 single point (110 atoms): 381 s on 32 vCPUs (AMD EPYC)."]}